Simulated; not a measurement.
{"material": "amorphous SiO₂/largely crystalline HfO₂ with an oxide layer of 75% Dy and 25% Zr", "family": "dipole layers between amorphous silica and largely crystalline hafnia", "design": {"dopant": "Dy", "codopant": "Zr", "share": 25}, "added_cations_1e14_per_cm2": {"Dy": 5.44, "Zr": 1.81}, "method": "Learned potentials made this structure. NEP89 quenched the two films, and PET-MAD relaxed them, and then, with every mass set to 25 u, melted the middle of the stack at 5000 K, held it at 3200 K for 4.5 ps, cooled it to 1400 K in 9 ps and then to 100 K, and relaxed it. r²SCAN in our DFT code at 500 eV (PAW, Γ point, dipole correction) then relaxed it for up to 12 steps, towards 0.12 eV/Å. Atoms tagged 0 stayed where the potentials put them, and those tagged 2 moved as one body. The undoped stacks' and crystalline oxides' values were calculated beforehand in our DFT code, with the same PAW files. A threshold shift is the vacuum step of a blank, which is the same stack with a layer of HfO₂, less this stack's. The learned potential is poor for open 4f shells, so it melted Y in place of Dy, and only the DFT relaxation tells the two apart. There Dy is trivalent, with its 4f electrons held in the core, so their levels are left out of the gap.", "check_against_measurements": "This method missed its check: for six elements, differences between mean shifts were 0.32 V off, where 0.25 was allowed and predicting no change gives 0.44. That supports a large change's direction, and not its size. The other quantities are unchecked. Measured with Dy alone, in other stacks: about −0.25 V from a 1 nm cap, of which an unknown share reached the interface (Van Elshocht et al., Journal of Vacuum Science and Technology B 27, 209, 2009). No measured shift was compared for Zr.", "limits": "There is no silicon channel, gate metal or fixed charge, and the layer was put at the interface by hand. The potentials have no explicit long-range electrostatics. PET-MAD's energies favour large dipoles more than r²SCAN's do, so it probably exaggerates differences between layers. The slab's free faces can set its gap. The melt's height is fixed by an assumed volume for each oxide, which the added thickness mostly repeats.", "note": "This is one small glass. Its step scatters from glass to glass by 0.6 to 1.2 V, depending on the layer, so only the mean of many is a prediction. A state's shares are as our DFT code divides it among the atoms, and another division would give other shares.", "caution": "Some of these results are doubtful; see the notes after them.", "zero_of_the_shifts": "The blank only adds HfO₂ to HfO₂, which should shift nothing, yet its vacuum step lies 0.26 ± 0.05 V from that of the stack with no layer, for an unknown cause. So the zero of these shifts is unsure by about that much, and those from the blank were mostly more negative than the measured ones.", "threshold_shift_of_all_cells_V": {"mean": -0.361, "standard_error": 0.074, "cells": 127, "mean_from_the_stack_with_no_layer": -0.1}, "r2SCAN": {"vacuum_step_hafnia_less_silica_eV": -1.505, "slab_gap_eV": 4.36, "highest_filled_state_shares": {"O": 0.95, "Si": 0.0, "Hf": 0.03, "Dy": 0.01, "Zr": 0.01}, "lowest_empty_state_shares": {"O": 0.39, "Si": 0.0, "Hf": 0.53, "Dy": 0.01, "Zr": 0.07}, "threshold_shift_V": -0.32, "largest_force_left_eV_per_angstrom": 0.104, "dopants": {"Dy": {"effective_coordination_number": 5.41, "oxygen_bond_angstrom": 2.272, "share_of_its_oxygens_on_Si": 0.28, "share_of_its_oxygens_on_Hf": 0.6}, "Zr": {"effective_coordination_number": 4.97, "oxygen_bond_angstrom": 2.08, "share_of_its_oxygens_on_Si": 0.18, "share_of_its_oxygens_on_Hf": 0.64}}, "Si_O_Si_bridges": 46, "oxygens_on_one_Si": 5, "O_O_bonds": 0}, "structure_from_the_learned_potentials": {"cell_angstrom": [10.5, 10.5, 29.0], "elements": "O Si O O O O O O Si Si O O O Si O O O Si O O Si O O O Si Si O Si Si Si Si O O O O O O Si Si O Si O Si O O O O O Si Si O O O Si O O O Si O O Si O Si O O Si Si O O O O O Hf O O O Hf O O O O O O O O O Hf O Hf O O O O O O O Hf O O O O O Hf O Hf O O O Hf O Hf Hf Hf O O O Hf O Hf Hf O O O Hf Hf O Hf O Hf O O Hf O O O Hf O Hf Hf Hf O Hf O O O O Dy Dy Dy Dy O Zr O O O O O Dy O Dy Zr O O O O", "tags": "110000110001111101010001101100011000100010010101110001001001010101101000212111222211222212122122111221111212222212121111211221222122111112122111111111111111111111111", "positions_angstrom": [[1.183, 4.139, 11.597], [0.672, 1.281, 9.325], [7.84, 9.416, 5.732], [8.157, 5.403, 7.522], [1.144, 0.239, 5.979], [3.814, 4.537, 5.72], [7.153, 8.938, 10.24], [6.894, 0.929, 9.699], [5.002, 1.686, 6.254], [2.759, 5.348, 6.682], [5.724, 2.92, 5.509], [4.644, 1.052, 12.598], [4.731, 9.968, 10.193], [4.438, 9.34, 11.665], [6.883, 6.908, 11.76], [4.26, 7.708, 11.399], [7.448, 3.324, 9.03], [10.152, 3.816, 11.02], [1.737, 1.59, 8.101], [2.99, 9.74, 12.365], [8.158, 5.497, 5.894], [0.932, 2.723, 5.781], [3.029, 6.828, 6.101], [9.454, 4.827, 9.901], [10.065, 8.607, 11.871], [9.995, 9.21, 8.784], [9.937, 8.617, 10.265], [1.981, 3.277, 12.749], [6.322, 9.556, 6.298], [4.019, 7.942, 6.716], [8.679, 4.283, 8.572], [5.251, 5.659, 10.088], [1.616, 4.105, 14.112], [1.177, 5.092, 6.581], [6.14, 9.698, 7.916], [0.122, 8.522, 5.736], [6.187, 3.114, 12.838], [4.744, 5.787, 8.578], [5.435, 4.437, 5.963], [9.903, 0.354, 8.834], [5.269, 6.459, 11.512], [5.652, 0.36, 5.638], [0.051, 3.935, 6.359], [5.207, 5.524, 12.78], [9.838, 3.474, 7.754], [5.154, 2.705, 10.386], [8.956, 8.503, 7.772], [1.642, 0.5, 10.399], [1.709, 0.226, 11.982], [6.197, 2.296, 9.194], [4.578, 7.365, 8.153], [5.369, 8.294, 5.884], [9.338, 4.465, 5.405], [7.151, 8.527, 11.804], [8.583, 6.984, 5.494], [2.973, 9.179, 6.626], [10.451, 2.444, 10.184], [1.333, 9.26, 6.583], [5.412, 1.902, 7.8], [3.587, 3.422, 12.487], [9.041, 8.372, 6.15], [5.87, 9.253, 12.524], [1.845, 1.586, 6.481], [8.566, 8.777, 12.517], [5.596, 4.886, 7.525], [4.953, 2.518, 12.021], [6.202, 9.997, 9.478], [3.397, 1.702, 6.072], [0.404, 9.882, 12.436], [3.217, 5.222, 8.265], [0.969, 8.95, 8.139], [6.674, 5.241, 5.264], [6.514, 7.682, 23.309], [9.25, 6.02, 20.161], [10.471, 5.944, 23.683], [0.62, 8.84, 17.682], [9.811, 7.582, 16.246], [9.551, 2.456, 20.044], [2.413, 9.44, 23.73], [5.218, 9.431, 23.679], [2.731, 4.184, 21.906], [0.012, 4.196, 21.719], [4.14, 9.513, 20.081], [6.765, 3.894, 17.863], [2.413, 5.934, 23.724], [7.987, 0.686, 21.918], [6.513, 0.683, 23.306], [7.659, 9.436, 23.736], [10.389, 4.488, 19.548], [0.018, 0.687, 21.722], [0.952, 2.034, 16.075], [10.463, 2.447, 23.673], [2.737, 0.685, 21.915], [9.115, 9.61, 16.037], [5.268, 7.677, 21.721], [7.99, 7.69, 21.925], [2.703, 9.635, 18.482], [4.829, 6.283, 16.202], [9.401, 3.884, 17.848], [5.26, 4.182, 21.713], [2.407, 2.439, 23.725], [1.527, 0.842, 18.389], [5.477, 0.73, 19.512], [9.276, 9.371, 20.04], [10.496, 0.439, 19.675], [0.02, 7.701, 21.73], [2.056, 5.798, 16.517], [7.984, 4.191, 21.913], [3.851, 5.934, 22.196], [7.654, 2.436, 23.724], [9.102, 5.94, 22.209], [1.263, 4.188, 23.302], [2.748, 5.636, 18.402], [5.266, 0.678, 21.718], [9.51, 0.898, 17.942], [5.216, 5.927, 23.675], [5.158, 7.644, 19.581], [4.15, 0.551, 18.041], [0.022, 7.701, 19.546], [6.611, 5.752, 16.828], [5.212, 2.435, 23.672], [3.976, 2.571, 15.547], [1.329, 6.098, 19.762], [1.269, 7.69, 23.313], [1.264, 0.688, 23.307], [5.687, 9.782, 15.63], [3.853, 9.435, 22.201], [7.659, 5.933, 23.734], [9.097, 2.44, 22.199], [4.077, 5.854, 20.095], [10.469, 9.448, 23.694], [3.848, 2.436, 22.195], [4.208, 2.383, 19.959], [6.865, 0.878, 17.847], [6.289, 9.029, 18.673], [8.088, 2.419, 18.418], [2.544, 9.978, 16.192], [6.509, 4.184, 23.301], [7.125, 9.551, 16.87], [9.106, 9.44, 22.213], [2.738, 7.687, 21.918], [5.497, 4.12, 19.528], [6.72, 4.784, 15.099], [6.262, 6.124, 18.906], [10.071, 6.547, 17.866], [3.48, 7.703, 18.197], [0.421, 4.181, 16.27], [4.221, 0.628, 14.763], [7.422, 4.786, 13.087], [3.077, 7.69, 15.794], [4.133, 4.216, 18.056], [0.401, 0.202, 16.536], [6.746, 2.408, 19.934], [1.503, 3.934, 18.352], [2.989, 6.487, 14.005], [1.701, 1.646, 12.811], [9.897, 5.812, 15.062], [3.015, 2.368, 17.546], [0.923, 7.912, 15.003], [4.35, 4.668, 14.599], [1.036, 6.264, 13.797], [7.689, 7.47, 16.534], [9.204, 3.836, 12.298], [0.193, 7.191, 12.27], [1.384, 9.337, 20.0]]}, "structure_after_r2SCAN": {"cell_angstrom": [10.5, 10.5, 29.0], "elements": "O Si O O O O O O Si Si O O O Si O O O Si O O Si O O O Si Si O Si Si Si Si O O O O O O Si Si O Si O Si O O O O O Si Si O O O Si O O O Si O O Si O Si O O Si Si O O O O O Hf O O O Hf O O O O O O O O O Hf O Hf O O O O O O O Hf O O O O O Hf O Hf O O O Hf O Hf Hf Hf O O O Hf O Hf Hf O O O Hf Hf O Hf O Hf O O Hf O O O Hf O Hf Hf Hf O Hf O O O O Dy Dy Dy Dy O Zr O O O O O Dy O Dy Zr O O O O", "tags": "110000110001111101010001101100011000100010010101110001001001010101101000212111222211222212122122111221111212222212121111211221222122111112122111111111111111111111111", "positions_angstrom": [[1.161, 4.119, 11.606], [0.705, 1.225, 9.319], [7.84, 9.416, 5.732], [8.157, 5.403, 7.522], [1.144, 0.239, 5.979], [3.814, 4.537, 5.72], [7.201, 8.878, 10.224], [6.963, 0.893, 9.669], [5.002, 1.686, 6.254], [2.759, 5.348, 6.682], [5.724, 2.92, 5.509], [4.647, 0.805, 12.381], [4.788, 9.957, 10.17], [4.556, 9.536, 11.737], [6.89, 6.856, 11.799], [4.389, 7.815, 11.511], [7.448, 3.324, 9.03], [10.152, 3.752, 10.987], [1.737, 1.59, 8.101], [2.993, 9.664, 12.418], [8.158, 5.497, 5.894], [0.932, 2.723, 5.781], [3.029, 6.828, 6.101], [9.454, 4.799, 9.911], [10.103, 8.468, 11.826], [9.995, 9.21, 8.784], [9.938, 8.592, 10.238], [1.959, 3.123, 12.665], [6.322, 9.556, 6.298], [4.019, 7.942, 6.716], [8.679, 4.283, 8.572], [5.243, 5.705, 10.084], [1.66, 3.919, 14.039], [1.177, 5.092, 6.581], [6.14, 9.698, 7.916], [0.122, 8.522, 5.736], [6.086, 2.913, 12.884], [4.744, 5.787, 8.578], [5.435, 4.437, 5.963], [9.903, 0.354, 8.834], [5.263, 6.474, 11.531], [5.652, 0.36, 5.638], [0.051, 3.935, 6.359], [5.202, 5.362, 12.658], [9.838, 3.474, 7.754], [5.185, 2.638, 10.348], [8.956, 8.503, 7.772], [1.644, 0.375, 10.369], [1.701, 0.085, 11.954], [6.238, 2.248, 9.167], [4.578, 7.365, 8.153], [5.369, 8.294, 5.884], [9.338, 4.465, 5.405], [7.206, 8.463, 11.793], [8.583, 6.984, 5.494], [2.973, 9.179, 6.626], [10.533, 2.415, 10.159], [1.333, 9.26, 6.583], [5.412, 1.902, 7.8], [3.556, 3.198, 12.365], [9.041, 8.372, 6.15], [6.036, 9.313, 12.531], [1.845, 1.586, 6.481], [8.631, 8.624, 12.507], [5.596, 4.886, 7.525], [4.939, 2.348, 11.94], [6.255, 9.955, 9.478], [3.397, 1.702, 6.072], [0.426, 9.728, 12.438], [3.217, 5.222, 8.265], [0.969, 8.95, 8.139], [6.674, 5.241, 5.264], [6.343, 7.474, 22.941], [9.073, 5.845, 19.772], [10.299, 5.735, 23.314], [0.438, 8.639, 17.374], [9.8, 7.377, 15.939], [9.378, 2.243, 19.679], [2.241, 9.231, 23.362], [5.046, 9.223, 23.311], [2.56, 3.976, 21.538], [-0.16, 3.987, 21.351], [3.982, 9.309, 19.714], [6.606, 3.681, 17.587], [2.242, 5.726, 23.356], [7.816, 0.477, 21.55], [6.342, 0.474, 22.938], [7.488, 9.228, 23.368], [10.21, 4.314, 19.175], [-0.154, 0.478, 21.354], [0.779, 1.848, 15.784], [10.292, 2.239, 23.305], [2.566, 0.476, 21.546], [9.018, 9.394, 15.659], [5.096, 7.468, 21.353], [7.818, 7.481, 21.557], [2.55, 9.43, 18.14], [4.867, 6.102, 15.952], [9.218, 3.677, 17.489], [5.089, 3.973, 21.345], [2.236, 2.23, 23.356], [1.378, 0.631, 18.064], [5.342, 0.481, 19.125], [9.122, 9.146, 19.678], [10.334, 0.211, 19.314], [-0.152, 7.492, 21.362], [2.072, 5.583, 16.158], [7.812, 3.982, 21.545], [3.68, 5.725, 21.828], [7.483, 2.228, 23.356], [8.93, 5.731, 21.841], [1.092, 3.98, 22.934], [2.575, 5.462, 18.094], [5.095, 0.47, 21.35], [9.345, 0.659, 17.59], [5.045, 5.719, 23.306], [5.02, 7.44, 19.242], [4.014, 0.333, 17.65], [-0.102, 7.479, 19.211], [6.614, 5.563, 16.625], [5.041, 2.226, 23.304], [3.887, 2.332, 15.355], [1.192, 5.895, 19.517], [1.098, 7.481, 22.944], [1.092, 0.48, 22.939], [5.462, 9.323, 15.468], [3.681, 9.227, 21.833], [7.488, 5.724, 23.366], [8.926, 2.231, 21.831], [3.926, 5.667, 19.739], [10.298, 9.239, 23.325], [3.676, 2.227, 21.827], [4.024, 2.167, 19.564], [6.71, 0.665, 17.436], [6.192, 8.86, 18.408], [7.935, 2.189, 18.072], [2.402, 9.774, 15.888], [6.338, 3.975, 22.933], [7.043, 9.304, 16.58], [8.934, 9.231, 21.845], [2.566, 7.479, 21.55], [5.328, 3.893, 19.193], [6.779, 4.566, 14.944], [6.167, 5.92, 18.664], [10.156, 6.207, 17.503], [3.355, 7.507, 17.846], [0.314, 4.028, 15.982], [4.09, 0.359, 14.71], [7.378, 4.622, 12.941], [3.161, 7.504, 15.47], [3.973, 4.057, 17.725], [0.26, 0.013, 16.171], [6.576, 2.141, 19.581], [1.342, 3.764, 18.037], [3.022, 6.261, 13.731], [1.625, 1.524, 12.734], [9.844, 5.645, 14.74], [2.863, 2.193, 17.312], [0.951, 7.69, 14.764], [4.326, 4.443, 14.463], [1.076, 6.043, 13.565], [7.704, 7.275, 16.389], [9.18, 3.644, 12.234], [0.236, 7.028, 12.076], [1.239, 9.114, 19.663]]}, "notes_on_the_results": {"known_limit": "Where our DFT code holds a lanthanide's 4f shell in the core, it uses pslibrary's PAW files with an added f projector. That projector was set by agreement with VASP, so a repeat in VASP isn't wholly independent. "}, "run_times": ["melt and quench of 2 cells with the learned potential PET-MAD, 64 runs (165 atoms): 3,005 to 5,240 s each on 4 vCPUs (AMD EPYC).", "r²SCAN relaxation in our DFT code, 128 runs (165 atoms): 149 to 958 s each on 16 vCPUs (AMD EPYC, Intel Xeon).", "HSE06 single point in our DFT code, 4 runs (165 atoms): 611 to 1,019 s each on 16 vCPUs (AMD EPYC, Intel Xeon)."]}